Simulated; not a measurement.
{"title": "Co-reactant's ligand exchange, on α-cristobalite SiO₂(101) with 4.9 single silanols per nm²: first HfCl₄ binds at O–H and loses Cl as HCl; and in this step H₂Se replaces the grafted group's Cl with SeH, releasing HCl", "sort": "co-reactant's ligand exchange", "process": "Steps of this sort occur in a co-reactant's half-cycle of atomic layer deposition. These molecules and this surface are one of many combinations that were calculated for comparison, and need not be a working process.", "equation": "O–HfCl₃* + H₂Se → O–HfCl₂(SeH)* + HCl", "notation": "A star marks what is bound to the surface. The atoms before a grafted atom count the surface's hydrogens that its ligands have taken, and it may be bonded to more.", "surface": "α-cristobalite SiO₂(101) with 4.9 single silanols per nm², carrying the product of O–H* + HfCl₄ → O–HfCl₃* + HCl. Its Hf atom is bonded to one O and one OH of the face's own", "molecules": ["HfCl₄, hafnium tetrachloride", "H₂Se, hydrogen selenide", "HCl, hydrogen chloride"], "series": [{"series": "on α-cristobalite SiO₂(101) with 4.9 single silanols per nm²: first MCl₄ binds at O–H and loses Cl as HCl; and in this step H₂Se replaces the grafted group's Cl with SeH, releasing HCl", "what_changes": "the central atom M", "here": "Hf"}, {"series": "on α-cristobalite SiO₂(101) with 4.9 single silanols per nm²: first HfL₄ binds at O–H and loses L as HL; and in this step H₂Se replaces the grafted group's L with SeH, releasing HL", "what_changes": "the ligand L", "here": "Cl"}, {"series": "on α-cristobalite SiO₂(101) with 4.9 single silanols per nm²: first HfCl₄ binds at O–H and loses Cl as HCl; and in this step HY replaces the grafted group's Cl with Y, releasing HCl", "what_changes": "the molecule HY", "here": "H₂Se"}], "method": {"slab": "The slab was cut from the bulk crystal, with two sheets of tetrahedra. Its lowest layers are held at the bulk's places, and their cut bonds are capped with H. Its top was annealed with the learned potential PET-MAD-S 1.6, and r²SCAN+rVV10 then chose among several forms. The cell has r²SCAN+rVV10's own lattice constants. For this record DFT relaxed all but the 40 held atoms of the slab's 115 (HfSi₃₂H₁₅O₆₄Cl₃), in a periodic cell of 12.86 by 12.86 Å at 99° (1.63 nm²) that is 27.5 Å high.", "dft": "Plane-wave PAW DFT in our DFT code, with a cutoff of 540 eV (around which the plane waves fade out), the Γ point alone, Gaussian smearing of 0.01 eV and a dipole correction. Each gas is one molecule in a box, at the same cutoff. Structures were converged on r²SCAN+rVV10's own forces, to 0.03 eV/Å unless a doubt says otherwise, by our optimiser, in which a learned potential only chooses the next point. Each energy is then a single point with a search for lower electronic states, magnetic ones included. The values in HSE06-D3(BJ), rev-vdW-DF2, RPBE and ωB97M-V are such single points on r²SCAN+rVV10's structures, and not those methods' own minima or saddles. RPBE has no dispersion term, so can put a state that dispersion binds, as it does a large adsorbed molecule, far too high. The values on a finer k-mesh are single points on the same structures. VASP 6.6.1 repeated r²SCAN+rVV10's single points, with its own PAW datasets and a cutoff of 600 eV.", "search": "Paths were searched with the potential PET-MAD (PET-MAD-S 1.6, learned from r²SCAN without spin), with D3(BJ) added. From 8 choices of reacting atoms it relaxed 200 poses with the bonds half made, tried to climb from 32 of them to saddles, and drove the bonds from 20 other starts, and found 38 paths, repeats included. The choices were of these sorts: at the grafted Hf, with the molecule's hydrogen going straight to the Cl; at the grafted Hf, with the molecule's proton passed on by an OH bonded to one Si; at the grafted Hf, with the molecule's proton passed on by an OH bonded to one Hf and one Si. A second learned potential made 155 further searches for saddles and relaxed 200 poses of the adsorbed gas. 5 of the lowest paths were then tried in DFT. The record gives one that runs downhill from the gas if there is one, and otherwise the lowest, preferring those without side reactions. Each saddle has a negative curvature in DFT, and was followed down on both sides. A lower path, or another reaction altogether, may exist. Any barrier between the gas and the path's start wasn't searched for in DFT.", "zero_point_terms": "They are harmonic, from the vibrations of 10 atoms at and around the reacting bonds, with all the others held. Each is for r²SCAN+rVV10's own states, and needn't suit a method whose value is between others.", "warnings": "The optimiser's points go through the program's interface for dynamics, which can warn of a trajectory's energy whenever the search jumps to an unrelated structure. A real change of electronic state at a given structure shows against its single point, and is then listed as a doubt."}, "known_errors": ["This sort of step missed our check against measurements. Against 4 measured apparent activation energies, of silanes with silica's OH and of water with Al–CH₃, with zero-point terms added, r²SCAN+rVV10 was off by 0.27 eV on average (31% of their mean size), and too low in 2. On the same structures the error was 0.26 eV (30%) in HSE06-D3(BJ), 0.28 eV (33%) in rev-vdW-DF2, 0.48 eV (56%) in RPBE. Of 5 differences over 0.3 eV between those cases, r²SCAN+rVV10 had the right sign in 3, and was off by 0.45 eV (55%) on average. One reference was measured in supercritical CO₂, and one is our slope through two measured rates. No barrier of a metal precursor, or on a nitride, was checked. As a rough test of energies, one molecule's ligand exchanges in r²SCAN+rVV10 released this share of a whole cycle's measured heat, which includes the film's condensation: 72% for Al₂O₃.", "In 97 random steps of this kind, searched with one potential, a second search with twice the tries found a path more than 0.1 eV lower, or one with no barrier, in 16, where barriers averaged 0.9 eV. Three slower ones hadn't ended, and neither search can find a mechanism that wasn't among its routes.", "On our structures, mostly of non-metals, VASP's single points repeated 133 of r²SCAN+rVV10's barriers to 0.008 eV on average (1% of their mean size), and 159 reaction energies to 0.012 eV (1%). A finer k-mesh moved such values by under 0.01 eV on average (under 1%), and by 0.17 eV at most.", "Energies are electronic ones, extrapolated to no smearing, with no zero-point, thermal or entropy terms and no spin–orbit coupling. They hold for this slab and coverage, and the slab's size wasn't varied for this case."], "doubts": ["Some of these results are doubtful; see the notes after them."], "reacting_bonds": {"site_and_mechanism": "at the grafted Hf, with the molecule's hydrogen going straight to the Cl", "bonds_to_form": ["H117–Cl114", "Hf112–Se116"], "bonds_to_break": ["Se116–H117"], "bonds_free_to_break_or_stay": ["Hf112–Cl114"]}, "outcome": "One saddle was found on the path. The path's largest rise is from the path's start to the products apart.", "values": [{"quantity": "barrier", "definition": "The energy of the saddle less that of the path's start.", "eV": {"r²SCAN+rVV10": 0.91, "HSE06-D3(BJ)": 0.92, "rev-vdW-DF2": 0.87, "RPBE": 0.88, "ωB97M-V": 1.09, "r²SCAN+rVV10 on a finer k-mesh": 0.91, "r²SCAN+rVV10 in VASP": 0.91}, "agreement": "The slab's 4 methods with dispersion span 0.22 eV, or 24% of r²SCAN+rVV10's value.", "zero_point_term_to_add_eV": {"r²SCAN+rVV10": -0.05}}, {"quantity": "saddle's energy from the gas", "definition": "The energy of the saddle less that of the reactants apart. It's negative where the saddle lies below the gas's level.", "eV": {"r²SCAN+rVV10": 0.41, "HSE06-D3(BJ)": 0.41, "rev-vdW-DF2": 0.43, "RPBE": 0.89, "ωB97M-V": 0.6, "r²SCAN+rVV10 on a finer k-mesh": 0.41, "r²SCAN+rVV10 in VASP": 0.4}, "agreement": "The slab's 4 methods with dispersion agree on the sign, and span 0.19 eV, or 46% of r²SCAN+rVV10's value. RPBE, without dispersion, has the same sign as r²SCAN+rVV10.", "zero_point_term_to_add_eV": {"r²SCAN+rVV10": 0.02}}, {"quantity": "reverse barrier", "definition": "The energy of the saddle less that of the path's end.", "eV": {"r²SCAN+rVV10": 0.15, "HSE06-D3(BJ)": 0.22, "rev-vdW-DF2": 0.16, "RPBE": 0.3, "ωB97M-V": 0.25, "r²SCAN+rVV10 on a finer k-mesh": 0.15, "r²SCAN+rVV10 in VASP": 0.15}, "agreement": "The slab's 4 methods with dispersion span 0.10 eV, or 67% of r²SCAN+rVV10's value.", "zero_point_term_to_add_eV": {"r²SCAN+rVV10": -0.02}}, {"quantity": "largest rise", "definition": "Each method's own largest rise from one state to a later one, between the reactants and the products, among the states that it calculated. In r²SCAN+rVV10 it's from the path's start to the products apart.", "eV": {"r²SCAN+rVV10": 1.12, "HSE06-D3(BJ)": 1.05, "rev-vdW-DF2": 1.03, "RPBE": 0.89, "ωB97M-V": 1.11, "r²SCAN+rVV10 on a finer k-mesh": 1.12, "r²SCAN+rVV10 in VASP": 1.12}, "agreement": "The slab's 4 methods with dispersion span 0.09 eV, or 8% of r²SCAN+rVV10's value.", "zero_point_term_to_add_eV": {"r²SCAN+rVV10": -0.07}}, {"quantity": "adsorption energy", "definition": "The energy of the path's start less that of the reactants apart. It's negative where the gas binds, before it reacts. Only places near the reacting sites were searched.", "eV": {"r²SCAN+rVV10": -0.51, "HSE06-D3(BJ)": -0.51, "rev-vdW-DF2": -0.44, "RPBE": 0.01, "ωB97M-V": -0.49, "r²SCAN+rVV10 on a finer k-mesh": -0.51, "r²SCAN+rVV10 in VASP": -0.51}, "agreement": "The slab's 4 methods with dispersion agree on the sign, and span 0.07 eV, or 14% of r²SCAN+rVV10's value.", "zero_point_term_to_add_eV": {"r²SCAN+rVV10": 0.07}}, {"quantity": "reaction energy", "definition": "The energy of the products apart less that of the reactants apart. It's negative where the step releases energy. The surface after was relaxed from this path's end, and may not be in its lowest form.", "eV": {"r²SCAN+rVV10": 0.61, "HSE06-D3(BJ)": 0.54, "rev-vdW-DF2": 0.59, "RPBE": 0.63, "ωB97M-V": 0.62, "r²SCAN+rVV10 on a finer k-mesh": 0.61, "r²SCAN+rVV10 in VASP": 0.61}, "agreement": "The slab's 4 methods with dispersion agree on the sign, and span 0.08 eV, or 13% of r²SCAN+rVV10's value. RPBE, without dispersion, has the same sign as r²SCAN+rVV10.", "zero_point_term_to_add_eV": {"r²SCAN+rVV10": 0.0}}, {"quantity": "reaction energy to the lowest product found", "definition": "The same equation's energy, to the lowest product of a separate search over sites and conformers, which a learned potential proposed and DFT relaxed. No path to that product was calculated. This case's series take this value. Its route or site, before it relaxed: at the grafted Hf, with the molecule's hydrogen going straight to the Cl. In it Hf112 is bonded to O98, Cl113, O104, Cl114 and Se116; Se116 is bonded to H118 and Hf112.", "eV": {"r²SCAN+rVV10": 0.54, "HSE06-D3(BJ)": 0.45, "rev-vdW-DF2": 0.52, "RPBE": 0.56, "ωB97M-V": 0.55, "r²SCAN+rVV10 on a finer k-mesh": 0.54, "r²SCAN+rVV10 in VASP": 0.54}, "agreement": "The slab's 4 methods with dispersion agree on the sign, and span 0.10 eV, or 19% of r²SCAN+rVV10's value. RPBE, without dispersion, has the same sign as r²SCAN+rVV10."}, {"quantity": "reaction energy before anything leaves", "definition": "The energy of the path's end less that of the reactants apart.", "eV": {"r²SCAN+rVV10": 0.26, "HSE06-D3(BJ)": 0.18, "rev-vdW-DF2": 0.27, "RPBE": 0.59, "ωB97M-V": 0.34, "r²SCAN+rVV10 on a finer k-mesh": 0.26, "r²SCAN+rVV10 in VASP": 0.25}, "agreement": "The slab's 4 methods with dispersion agree on the sign, and span 0.16 eV, or 62% of r²SCAN+rVV10's value. RPBE, without dispersion, has the same sign as r²SCAN+rVV10.", "zero_point_term_to_add_eV": {"r²SCAN+rVV10": 0.04}}, {"quantity": "desorption energy of what leaves", "definition": "The energy of the products apart less that of the path's end. It includes the surface's relaxation afterwards, and no barrier to it was searched for.", "eV": {"r²SCAN+rVV10": 0.35, "HSE06-D3(BJ)": 0.36, "rev-vdW-DF2": 0.32, "RPBE": 0.04, "ωB97M-V": 0.27, "r²SCAN+rVV10 on a finer k-mesh": 0.35, "r²SCAN+rVV10 in VASP": 0.35}, "agreement": "The slab's 4 methods with dispersion agree on the sign, and span 0.09 eV, or 26% of r²SCAN+rVV10's value. RPBE, without dispersion, has the same sign as r²SCAN+rVV10.", "zero_point_term_to_add_eV": {"r²SCAN+rVV10": -0.04}}], "rate_constants": {"about": "log₁₀ of rates in s⁻¹ over one saddle at one site, by harmonic transition-state theory. Each takes its method's energies, and r²SCAN+rVV10's quantum vibrations of the atoms that the zero-point terms cover, with those under 50 cm⁻¹ raised to that. The spread is that of the methods with dispersion. It isn't the whole error, since tunnelling, other paths, anharmonic motion and the other atoms' entropy are left out. None is given where a barrier is too low for the theory, or from a molecule that the method binds by under 3kT. They haven't been checked against measurements, and aren't rates of growth or etching.", "tables": [{"of": "From the gas over the saddle. It's for a free site and an ideal gas at 1 Torr, and holds while adsorbed molecules mostly desorb again. None is given where they would mostly fill the site. The products lie above this saddle, so the whole step can be far slower.", "rates": [{"celsius": 100, "log10_per_second": {"r²SCAN+rVV10": -4.5, "HSE06-D3(BJ)": -4.4, "rev-vdW-DF2": -4.7, "RPBE": -10.9, "ωB97M-V": -7.0}, "spread_in_decades": 2.6}, {"celsius": 200, "log10_per_second": {"r²SCAN+rVV10": -3.2, "HSE06-D3(BJ)": -3.2, "rev-vdW-DF2": -3.4, "RPBE": -8.3, "ωB97M-V": -5.2}, "spread_in_decades": 2.0}, {"celsius": 300, "log10_per_second": {"r²SCAN+rVV10": -2.4, "HSE06-D3(BJ)": -2.4, "rev-vdW-DF2": -2.6, "RPBE": -6.6, "ωB97M-V": -4.0}, "spread_in_decades": 1.6}, {"celsius": 400, "log10_per_second": {"r²SCAN+rVV10": -1.8, "HSE06-D3(BJ)": -1.8, "rev-vdW-DF2": -1.9, "RPBE": -5.4, "ωB97M-V": -3.2}, "spread_in_decades": 1.4}]}, {"of": "From the path's start over the saddle. The molecule can desorb instead, so this doesn't rank gases by how readily they react. The products lie above this saddle, so the whole step can be far slower.", "rates": [{"celsius": 100, "log10_per_second": {"r²SCAN+rVV10": 0.5, "HSE06-D3(BJ)": 0.4, "rev-vdW-DF2": 1.1, "RPBE": null, "ωB97M-V": -1.9}, "spread_in_decades": 3.0}, {"celsius": 200, "log10_per_second": {"r²SCAN+rVV10": 2.9, "HSE06-D3(BJ)": 2.9, "rev-vdW-DF2": 3.4, "RPBE": null, "ωB97M-V": 1.0}, "spread_in_decades": 2.4}, {"celsius": 300, "log10_per_second": {"r²SCAN+rVV10": 4.5, "HSE06-D3(BJ)": 4.5, "rev-vdW-DF2": 4.9, "RPBE": null, "ωB97M-V": 3.0}, "spread_in_decades": 1.9}, {"celsius": 400, "log10_per_second": {"r²SCAN+rVV10": 5.7, "HSE06-D3(BJ)": 5.6, "rev-vdW-DF2": 6.0, "RPBE": null, "ωB97M-V": 4.3}, "spread_in_decades": 1.7}]}, {"of": "Backwards from the path's end over the saddle. The molecule can desorb instead, so this doesn't rank gases by how readily they react.", "rates": [{"celsius": 100, "log10_per_second": {"r²SCAN+rVV10": 10.2, "HSE06-D3(BJ)": 9.2, "rev-vdW-DF2": 10.0, "RPBE": null, "ωB97M-V": 8.8}, "spread_in_decades": 1.4}, {"celsius": 200, "log10_per_second": {"r²SCAN+rVV10": 10.5, "HSE06-D3(BJ)": 9.7, "rev-vdW-DF2": 10.4, "RPBE": null, "ωB97M-V": 9.4}, "spread_in_decades": 1.1}, {"celsius": 300, "log10_per_second": {"r²SCAN+rVV10": 10.7, "HSE06-D3(BJ)": 10.1, "rev-vdW-DF2": 10.6, "RPBE": null, "ωB97M-V": 9.8}, "spread_in_decades": 0.9}, {"celsius": 400, "log10_per_second": {"r²SCAN+rVV10": 10.9, "HSE06-D3(BJ)": 10.3, "rev-vdW-DF2": 10.8, "RPBE": null, "ωB97M-V": 10.1}, "spread_in_decades": 0.8}]}]}, "states": {"about": "All of these are r²SCAN+rVV10's, unless a key names another method. An atom's number is its place in the cell, and a bonded neighbour is any atom within about 1.3 times the sum of the covalent radii, which at a saddle can be a mere contact. Energies count from the surface before the step, with any arriving gas far away. An imaginary wavenumber is from DFT's curvature along a direction that the optimiser's model gave, so its size is a lower limit. Stiff vibrations are the harmonic ones above 1300 cm⁻¹, of the atoms around the reacting bonds alone. A slab's gap and edges are those of the whole thin slab at its k-points, surface states and underside included, so they aren't the material's own. Where a molecule has no bound empty level, its LUMO is a state of its box. The dipole is the whole cell's, and is positive where its positive end is on top.", "in_order": [{"state": "the surface before the step", "is": "a minimum", "lengths_Å": {"Hf112–Cl114": 2.36}, "stiff_vibrations_per_cm": [3567], "bonded_neighbours_Å": {"Hf112": "O98 1.92, O104 2.35, Cl113 2.33, Cl114 2.36, Cl115 2.38", "Cl114": "Hf112 2.36"}, "bader_charges_e": {"Hf112": 2.54, "Cl114": -0.65}, "gap_eV": {"r²SCAN+rVV10": 5.37, "HSE06-D3(BJ)": 6.35}, "band_edges_from_the_vacuum_eV": {"r²SCAN+rVV10": {"highest_filled": -8.23, "lowest_empty": -2.86}, "HSE06-D3(BJ)": {"highest_filled": -8.85, "lowest_empty": -2.5}}, "dipole_e_Å": -0.46}, {"state": "the arriving gas", "is": "a molecule of H₂Se", "lengths_Å": {"Se116–H117": 1.46}, "stiff_vibrations_per_cm": [2429, 2441], "bonded_neighbours_Å": {"Se116": "H117 1.46, H118 1.46", "H117": "Se116 1.46"}, "bader_charges_e": {"Se116": 0.15, "H117": -0.08}, "homo_lumo_gap_eV": {"r²SCAN+rVV10": 5.64, "HSE06-D3(BJ)": 5.89}}, {"state": "the path's start", "is": "a minimum", "energy_eV": -0.51, "lengths_Å": {"H117–Cl114": 3.12, "Hf112–Se116": 3.0, "Se116–H117": 1.47, "Hf112–Cl114": 2.42}, "stiff_vibrations_per_cm": [2403, 2425, 3447], "bonded_neighbours_Å": {"Hf112": "O98 1.93, O104 2.34, Cl113 2.33, Cl114 2.42, Cl115 2.43, Se116 3.00", "Cl114": "Hf112 2.42", "Se116": "H118 1.47, H117 1.47, Hf112 3.00", "H117": "Se116 1.47"}, "bader_charges_e": {"Hf112": 2.54, "Cl114": -0.67, "Se116": 0.17, "H117": -0.04, "sum over the atoms from the gas": 0.09}, "gap_eV": {"r²SCAN+rVV10": 4.93, "HSE06-D3(BJ)": 5.83}, "dipole_e_Å": -0.08}, {"state": "the saddle", "is": "a saddle", "energy_eV": 0.41, "lengths_Å": {"H117–Cl114": 1.41, "Hf112–Se116": 2.69, "Se116–H117": 1.98, "Hf112–Cl114": 3.31}, "angles_deg": {"Se116–H117–Cl114": 162, "Hf112–Cl114–H117": 58, "H117–Se116–Hf112": 73, "Cl114–Hf112–Se116": 67}, "imaginary_wavenumber_per_cm": 72, "stiff_vibrations_per_cm": [1495, 2396, 3492], "bonded_neighbours_Å": {"Hf112": "O98 1.94, O104 2.30, Cl113 2.32, Cl115 2.35, Se116 2.69", "Cl114": "H117 1.41", "Se116": "H118 1.47, Hf112 2.69", "H117": "Cl114 1.41"}, "bader_charges_e": {"Hf112": 2.5, "Cl114": -0.48, "Se116": -0.37, "H117": 0.32}, "gap_eV": {"r²SCAN+rVV10": 3.84, "HSE06-D3(BJ)": 4.63}, "dipole_e_Å": -0.45}, {"state": "the path's end", "is": "a minimum", "energy_eV": 0.26, "lengths_Å": {"H117–Cl114": 1.33, "Hf112–Se116": 2.61, "Se116–H117": 2.26, "Hf112–Cl114": 5.16}, "stiff_vibrations_per_cm": [2322, 2394, 3510], "bonded_neighbours_Å": {"Hf112": "O98 1.93, O104 2.32, Cl113 2.33, Cl115 2.37, Se116 2.61", "Cl114": "H117 1.33", "Se116": "H118 1.47, Hf112 2.61", "H117": "Cl114 1.33"}, "bader_charges_e": {"Hf112": 2.47, "Cl114": -0.39, "Se116": -0.42, "H117": 0.33}, "gap_eV": {"r²SCAN+rVV10": 4.01, "HSE06-D3(BJ)": 4.79}, "dipole_e_Å": -0.43}, {"state": "the surface after the step", "is": "a minimum", "lengths_Å": {"Hf112–Se116": 2.61}, "stiff_vibrations_per_cm": [2391, 3501], "bonded_neighbours_Å": {"Hf112": "O98 1.92, O104 2.34, Cl113 2.33, Cl115 2.38, Se116 2.61", "Se116": "H118 1.47, Hf112 2.61"}, "bader_charges_e": {"Hf112": 2.47, "Se116": -0.46}, "gap_eV": {"r²SCAN+rVV10": 3.98, "HSE06-D3(BJ)": 4.78}, "band_edges_from_the_vacuum_eV": {"r²SCAN+rVV10": {"highest_filled": -6.99, "lowest_empty": -3.02}, "HSE06-D3(BJ)": {"highest_filled": -7.45, "lowest_empty": -2.68}}, "dipole_e_Å": -0.45}, {"state": "the leaving gas", "is": "a molecule of HCl", "lengths_Å": {"H117–Cl114": 1.28}, "stiff_vibrations_per_cm": [2971], "bonded_neighbours_Å": {"Cl114": "H117 1.28", "H117": "Cl114 1.28"}, "bader_charges_e": {"Cl114": -0.29, "H117": 0.29}, "homo_lumo_gap_eV": {"r²SCAN+rVV10": 7.77, "HSE06-D3(BJ)": 8.29}}]}, "structures": {"about": "Positions in Å of the reacting groups and the atoms that hold them, with the vacuum along +z. The slab is periodic in its plane, so two bonded atoms may be printed a cell apart. The minima and saddles are r²SCAN+rVV10's.", "the path's start": "O98 1.64 11.26 13.84; O104 4.68 11.28 14.07; Hf112 2.76 11.41 15.40; Cl113 1.15 11.73 17.06; Cl114 3.03 9.04 15.78; Cl115 3.51 13.73 15.45; Se116 4.88 11.52 17.52; H117 5.35 10.13 17.56; H118 5.97 11.90 16.62", "the saddle": "O98 1.72 11.18 13.87; O104 4.69 11.33 14.06; Hf112 2.84 11.49 15.43; Cl113 1.23 11.44 17.10; Cl114 2.33 8.22 15.46; Cl115 3.44 13.76 15.59; Se116 4.46 10.18 17.13; H117 3.24 8.85 16.34; H118 5.55 9.84 16.22", "the path's end": "O98 1.69 11.20 13.83; O104 4.67 11.37 14.10; Hf112 2.75 11.76 15.34; Cl113 1.00 12.05 16.85; Cl114 3.10 6.62 15.66; Cl115 3.71 13.92 15.53; Se116 3.71 9.90 16.90; H117 3.12 7.82 16.21; H118 5.02 9.74 16.26"}, "notes_on_the_results": {"doubts": ["Another proposed path, which might be lower, came to nothing in DFT. The path has a hump, at which no saddle was found."]}, "run_times": ["search for the lowest product with the learned potential PET-MAD and D3(BJ), 2 runs (117 to 118 atoms): 328 to 749 s each on 16 vCPUs (AMD EPYC).", "first guesses at the step's saddles with the learned potential PET-MAD and D3(BJ), 2 runs (117 to 118 atoms): 205 to 359 s each on 16 vCPUs (AMD EPYC, Intel Xeon).", "relaxations with a learned potential, and not DFT, 3 runs (115 to 118 atoms): 27 to 51 s each on one shared H100.", "checks of the proposed structures with the learned potential PET-MAD and D3(BJ), 3 runs (117 to 118 atoms): 31 to 353 s each on 8 vCPUs (AMD EPYC, Intel Xeon).", "r²SCAN+rVV10 relaxation in our DFT code, with the learned potential PET-MAD choosing the steps, 15 runs (112 to 118 atoms): 25 to 152 s each on 16 vCPUs (AMD EPYC, AMD EPYC 9755, Intel Xeon).", "r²SCAN+rVV10 single point in our DFT code, with a search for lower electronic states, 20 runs (112 to 118 atoms): 40 to 315 s each on 16 vCPUs (AMD EPYC, AMD EPYC 9755, Intel Xeon).", "r²SCAN+rVV10 relaxation of a molecule in our DFT code, with the learned potential PET-MAD choosing the steps, 3 runs (2 to 5 atoms): 14 to 30 s each on 8 vCPUs (AMD EPYC, AMD EPYC 9755).", "r²SCAN+rVV10 single point of a molecule in our DFT code, with a search for lower electronic states, 5 runs (2 to 5 atoms): 15 to 41 s each on 8 vCPUs (AMD EPYC, AMD EPYC 9755).", "search for the step's paths with the learned potential PET-MAD and D3(BJ) (118 atoms): 4,857 s on 16 vCPUs (Intel Xeon).", "searches for saddles and their ends with a learned potential, and not DFT, 3 runs (118 atoms): 13 to 365 s each on one shared H100.", "r²SCAN+rVV10 search for saddles and their ends in our DFT code, with the learned potential PET-MAD choosing the steps (118 atoms): 5,608 s on 16 vCPUs (AMD EPYC).", "rev-vdW-DF2 single point in our DFT code, with a search for lower electronic states, 2 runs (115 to 116 atoms): 46 to 107 s each on 16 vCPUs (AMD EPYC, Intel Xeon).", "RPBE single point in our DFT code, with a search for lower electronic states, 2 runs (115 to 116 atoms): 40 to 41 s each on 16 vCPUs (Intel Xeon).", "HSE06-D3(BJ) single point in our DFT code, with a search for lower electronic states (116 atoms): 207 s on 16 vCPUs (AMD EPYC).", "a run of our DFT code that needed more memory, 2 runs (116 to 118 atoms): 639 to 1,950 s each on 16 vCPUs (AMD EPYC).", "ωB97M-V single point in our DFT code, with a search for lower electronic states (116 atoms): 1,737 s on 32 vCPUs (AMD EPYC 9755).", "rev-vdW-DF2 single point of a molecule in our DFT code, with a search for lower electronic states, 2 runs (2 to 3 atoms): 15 to 21 s each on 8 vCPUs (AMD EPYC, AMD EPYC 9755).", "RPBE single point of a molecule in our DFT code, with a search for lower electronic states, 2 runs (2 to 3 atoms): 9 s each on 8 vCPUs (AMD EPYC, AMD EPYC 9755).", "HSE06-D3(BJ) single point of a molecule in our DFT code, with a search for lower electronic states, 2 runs (2 to 3 atoms): 16 to 20 s each on 8 vCPUs (AMD EPYC, AMD EPYC 9755).", "ωB97M-V single point of a molecule in our DFT code, with a search for lower electronic states, 2 runs (2 to 3 atoms): 58 to 71 s each on 8 vCPUs (AMD EPYC, AMD EPYC 9755).", "HSE06-D3(BJ) single point in our DFT code, with a search for lower electronic states (115 atoms): 17 s on one H200.", "ωB97M-V single point in our DFT code, with a search for lower electronic states (115 atoms): 38 s on one H200.", "rev-vdW-DF2 single points on 4 structures in our DFT code, with a search for lower electronic states (118 atoms): 439 s on 16 vCPUs (AMD EPYC 9755).", "RPBE single points on 4 structures in our DFT code, with a search for lower electronic states (118 atoms): 313 s on 16 vCPUs (Intel Xeon).", "HSE06-D3(BJ) single points on 4 structures in our DFT code, with a search for lower electronic states (118 atoms): 968 s on 16 vCPUs (AMD EPYC).", "ωB97M-V single points on 4 structures in our DFT code, with a search for lower electronic states (118 atoms): 6,258 s on 32 vCPUs (AMD EPYC 9755).", "r²SCAN+rVV10 single points on 4 structures in our DFT code, with a search for lower electronic states (118 atoms): 1,049 s on 16 vCPUs (Intel Xeon 6975P-C).", "r²SCAN+rVV10 force constants by finite differences in our DFT code, 5 runs (115 to 118 atoms): 452 to 1,288 s each on 16 vCPUs (AMD EPYC, Intel Xeon).", "r²SCAN+rVV10 force constants by finite differences in our DFT code, 2 runs (2 to 3 atoms): 42 to 45 s each on 8 vCPUs (AMD EPYC, AMD EPYC 9755)."]}